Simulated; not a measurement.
{"formula": "C2H6N4O", "space_group": "P2_1/c", "property": "Bader charges", "method": {"name": "r²SCAN+rVV10, with Bader's analysis of the density", "program": "our DFT code", "known_error": "In our tests on over 100 crystals, our DFT code's and VASP's mean charges of an element differed by 0.01 e in the median, and by about 0.3 e at most, in perchlorates, where our DFT code's match a calculation with all the electrons."}, "notes": ["Sites are numbered by element in the order of the structure's list, and are given only where an element's atoms differ by 0.05 e or more.", "A Bader charge is not an oxidation state: in a salt it's usually smaller, and in an alloy it also counts how the atoms share the space.", "Our own script averages the atoms' charges, and gives any maximum of the density on a bond between two like atoms of a non-metal or metalloid to those atoms.", "The remaining notes are on the crystal's structure and ground state.", "In a crystal of molecules, the gap in r²SCAN+rVV10 was typically 35 to 45% narrower than by G₀W₀ in our tests."], "structure": {"cell": {"a": 3.712, "b": 10.996, "c": 11.01, "beta": 91.75}, "sites": [["C", "4e", 0.0825, 0.1678, 0.2558], ["C", "4e", 0.1793, 0.7442, 0.9121], ["H", "4e", 0.1731, 0.1146, 0.8023], ["H", "4e", 0.2308, -0.0076, 0.897], ["H", "4e", 0.2721, 0.5613, 0.9118], ["H", "4e", 0.3958, 0.6372, 0.0462], ["H", "4e", 0.5133, 0.1128, 0.9102], ["H", "4e", 0.4819, 0.518, 0.7117], ["O", "4e", 0.1764, 0.6586, 0.4728], ["N", "4e", 0.0567, 0.7364, 0.7932], ["N", "4e", 0.2159, 0.0854, 0.3086], ["N", "4e", 0.3087, 0.6402, 0.9585], ["N", "4e", 0.3569, 0.0608, 0.8502]], "relaxed_in": "r²SCAN+rVV10", "starting_structure": "a measured one from the Crystallography Open Database"}, "values": {"mean_charges_e": {"C": 1.86, "H": 0.5, "O": -1.29, "N": -1.35}, "charges_of_unlike_sites_e": {"C1": 1.73, "C2": 1.99, "N1": -1.42, "N2": -1.45, "N3": -1.32, "N4": -1.21}, "mean_basin_volumes_Å3": {"C": 5.4, "H": 2.7, "O": 17.4, "N": 17.0}}, "ground_state": {"method": "r²SCAN+rVV10", "program": "our DFT code", "energy_above_hull_meV_per_atom": 65, "magnetic_order": "none"}, "notes_on_the_results": {"notes": ["The remaining notes are on the crystal's structure and ground state.", "Its volume ends 6% smaller than in the measured structure from which it began. The calculation leaves out thermal and zero-point expansion."]}, "run_times": {"this_property": ["Our DFT code, r²SCAN+rVV10 single point with Bader charges (52 atoms, 90 k-points): 25 s on 16 vCPUs (AMD EPYC)."]}}